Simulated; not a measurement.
{"series": "Ir(hfac)(CO)2* → Ir(hfac)(CO)* + CO* (hfac is hexafluoroacetylacetonate, C5HO2F6), on the clean faces of conductors", "what_changes": "the face", "about": "These values are gathered from the members' own records, and the series may have further members that aren't given here. A pair of members is compared in the methods that have both. The methods disagree on it if two put it in opposite orders, each by more than any stated margin, and it's otherwise too close to tell if one is within that margin. Signs are counted likewise. A percentage is null where the mean size is within the margin. Agreement between methods doesn't show that they're right.", "quantities": [{"quantity": "the reaction's energy, in eV", "methods_and_checks": ["Plane-wave PAW DFT. rev-vdW-DF2 made the structures and vibrations, from starts that learned potentials proposed, and r²SCAN+rVV10, optB88-vdW and RPBE are single points on those structures. optB88-vdW is close kin to rev-vdW-DF2, so their agreement shows little, and RPBE has no dispersion, so it binds large fragments too weakly. A star marks what is adsorbed. Each fragment is alone in its cell on a clean face, where a film that grows is crowded and rough. Energies are electronic, with no zero-point energy unless they say so. Against 9 binding energies of H, O and small molecules on Ru, Rh and Ir, derived from measurements, the mean absolute error was 0.33 eV (29% of the mean size) in rev-vdW-DF2, 0.49 (43%) in r²SCAN+rVV10, 0.33 (29%) in optB88-vdW and 0.29 (25%) in RPBE. In rev-vdW-DF2, all of them were too strong. RPBE's error is mostly that of NH₃ and two alkanes, which it binds too weakly or not at all. In rev-vdW-DF2, 7 differences between them of over 0.2 eV (0.61 on average) were 25% off, and 100% had the right sign. So rev-vdW-DF2 missed our pass mark (0.2 eV and 25%, with differences under 50% off and 85% right in sign). Trends between faces are barely tested. No measured case had a halogen, a precursor or a large ligand, or was on Mo or a compound. In all 26 whole reactions that were checked against tabulated enthalpies (of metal halides, carbonyls and RuO₄), all four methods put the way from the gaseous precursor to the film too far uphill, by a mean 1.6 to 1.9 eV a molecule (47% to 57% of the mean size). Their spread doesn't show this error, and how it's shared among the steps is unknown."], "members": [{"member": "Ir(100)", "note": "Ir(hfac)(CO)* is 0.28 eV higher in rev-vdW-DF2 in the lowest pose found with no bond past the usual limit.", "r²SCAN+rVV10": -0.99, "optB88-vdW": -0.78, "RPBE": -0.8}, {"member": "Ir(111)", "rev-vdW-DF2": -0.17, "r²SCAN+rVV10": -0.23, "optB88-vdW": -0.2, "RPBE": -0.38}, {"member": "Ir(211)", "rev-vdW-DF2": -0.77, "r²SCAN+rVV10": -0.87, "optB88-vdW": -0.74, "RPBE": -0.8}]}, {"quantity": "the barrier, as the rise from the reactants to the highest of them, the top and the products, in eV", "methods_and_checks": ["Plane-wave PAW DFT. rev-vdW-DF2 made the structures and vibrations, from starts that learned potentials proposed, and r²SCAN+rVV10, optB88-vdW and RPBE are single points on those structures. optB88-vdW is close kin to rev-vdW-DF2, so their agreement shows little, and RPBE has no dispersion, so it binds large fragments too weakly. A star marks what is adsorbed. Each fragment is alone in its cell on a clean face, where a film that grows is crowded and rough. Energies are electronic, with no zero-point energy unless they say so. Against 15 barriers of small molecules on Ru, Rh, Ir and NiAl, derived from measurements (three are those of functionals that match molecular beams, one of them RPBE), the mean absolute error was 0.41 eV (46% of the mean size) in rev-vdW-DF2, 0.50 (55%) in r²SCAN+rVV10, 0.35 (39%) in optB88-vdW and 0.16 (18%) in RPBE. On average rev-vdW-DF2 put the 7 from the gas 0.56 eV (77%) too low, the 5 splittings on the surface 0.29 eV (31%) too low and the 3 recombinations 0.28 eV (22%) too high. In rev-vdW-DF2, 29 differences between them of over 0.2 eV (0.87 on average) were 58% off, and 86% had the right sign. So rev-vdW-DF2 missed our pass mark (0.2 eV and 25%, with differences under 50% off and 85% right in sign). RPBE met it. Trends between faces are barely tested. No measured case had a halogen, a precursor or a large ligand, or was on Mo or a silicide. In all 26 whole reactions that were checked against tabulated enthalpies (of metal halides, carbonyls and RuO₄), all four methods put the way from the gaseous precursor to the film too far uphill, by a mean 1.6 to 1.9 eV a molecule (47% to 57% of the mean size). Their spread doesn't show this error, and how it's shared among the steps is unknown."], "members": [{"member": "Ir(100)", "note": "Ir(hfac)(CO)* is 0.28 eV higher in rev-vdW-DF2 in the lowest pose found with no bond past the usual limit. On PET-MAD the molecule broke as it landed in 66 of 112 tries, so it probably also has a faster way to split than this one.", "r²SCAN+rVV10": 0.11, "optB88-vdW": 0.13, "RPBE": 0.12}, {"member": "Ir(111)", "rev-vdW-DF2": 0.32, "r²SCAN+rVV10": 0.28, "optB88-vdW": 0.3, "RPBE": 0.22}, {"member": "Ir(211)", "rev-vdW-DF2": 0.02, "r²SCAN+rVV10": 0.01, "optB88-vdW": 0.01, "RPBE": 0.0}]}]}